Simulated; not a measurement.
{"formula": "BaCaPBr", "space_group": "R3m", "property": "spin–orbit splittings at the band edges", "method": {"name": "r²SCAN with spin–orbit coupling", "program": "dft", "known_error": "In our tests on 11 semiconductors with no atom heavier than tellurium, r²SCAN's split-off energies were typically 5% under the measured ones (in Carrier and Wei, arXiv:cond-mat/0403409), while its gaps are usually too narrow, and its spin splittings have had only one test against measurement (Sakano et al., arXiv:1205.3005)."}, "notes": ["The bands, and so the gap, were made self-consistent with spin–orbit coupling, with no atom moved.", "Coordinates of k are in the reciprocal axes of the conventional cell.", "The remaining notes are on the crystal's structure and ground state.", "The gap in r²SCAN+rVV10 is typically 20 to 30% too narrow, by our tests."], "structure": {"cell": {"a": 4.43, "c": 22.268}, "sites": [["Ba", "3a", 0, 0, 0], ["Ca", "3a", 0, 0, 0.4731], ["P", "3a", 0, 0, 0.7461], ["Br", "3a", 0, 0, 0.229]], "relaxed_in": "r²SCAN+rVV10", "starting_structure": "a calculated one from the Alexandria database"}, "values": {"r²SCAN_gap_without_the_coupling_eV": 1.65, "r²SCAN_gap_with_the_coupling_eV": 1.63, "valence_top_at": "Γ", "conduction_bottom_at": "zone-boundary point k = (0, 0.5, 1)", "valence_spin_splitting_meV": 0, "valence_spin_splitting_coefficient_α_eV_Å": "under 0.05", "conduction_spin_splitting_meV": 0, "conduction_spin_splitting_coefficient_α_eV_Å": "under 0.05"}, "ground_state": {"method": "r²SCAN+rVV10", "program": "dft", "energy_above_hull_meV_per_atom": 31, "magnetic_order": "none"}, "notes_on_the_results": {"notes": ["Without the coupling, neither edge is a threefold level that lies clear of the other bands, so no split-off energy is given.", "Spins at the valence edge: the band's two branches lie within 1 meV of each other. Near Γ they have no splitting that is linear in k, or one with a coefficient under 0.05 eV Å.", "Spins at the conduction edge: the band's two branches lie within 1 meV of each other. Near the zone-boundary point k = (0, 0.5, 1) they have no splitting that is linear in k, or one with a coefficient under 0.05 eV Å. The fit gives about 0.036, which is too small to be resolved here."]}, "run_times": {"this_property": ["r²SCAN single point, 2 runs (4 atoms): 5 s (75 k-points) and 10 s (338 k-points) on 4 vCPUs (Intel Xeon).", "r²SCAN single point with band energies, 2 runs (4 atoms, 75 k-points): 3 s (bands at 8 k-points) and 11 s (bands at 69 k-points) on 4 vCPUs.", "r²SCAN+SOC single point with band energies (4 atoms, 75 k-points, with a search for the band edges over many further k-points): 28 s on 16 vCPUs (Intel Xeon).", "Together these used 9.4 vCPU-minutes."]}}